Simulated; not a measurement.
{"formula": "CsNa2Bi", "space_group": "Pmmn", "property": "electric field gradients and quadrupole couplings", "method": {"name": "r²SCAN+rVV10", "program": "dft", "known_error": "In our tests on 74 crystals, 83 quadrupole couplings of various elements lay typically 10% from the measured ones, and within 25% four times in five, though small ones can be far off."}, "notes": ["The gradients are for atoms at rest. Vzz is the tensor's principal value of largest size. A coupling is the size of eQVzz/h, for the isotope's tabulated quadrupole moment Q (Stone, IAEA, INDC(NDS)-0833, 2021, and for Bi arXiv:2503.19488). The gradients are calculated with harder PAW data than usual, which can change the gradients at elements other than Bi by about a tenth.", "Spin–orbit coupling is left out, which can move the gradients at and beside Bi. In our tests it moved some heavy elements' by next to nothing, and Bi's in Bi₂Se₃ by over half.", "The remaining notes are on the crystal's structure and ground state.", "The ground state's two gaps alone don't show whether spin–orbit coupling has inverted the bands.", "Without spin–orbit coupling, the gap in r²SCAN+rVV10 of a compound of Pb, Bi or Po can be far wider than the real one, as it is in PbTe and Bi₂Te₃.", "With spin–orbit coupling a gap in r²SCAN+rVV10 is usually too narrow, unless the bands are inverted, so it needn't be nearer the real one than the gap without."], "values": {"sites": {"Cs": {"Vzz_1e21_V_per_m2": 3.55, "asymmetry": 0.65, "isotope": "133Cs", "quadrupole_coupling_size_MHz": 0.294, "highest_NQR_line_MHz": 0.06}, "Na": {"Vzz_1e21_V_per_m2": 1.78, "asymmetry": 0.15, "isotope": "23Na", "quadrupole_coupling_size_MHz": 4.47, "highest_NQR_line_MHz": 2.24}, "Bi": {"Vzz_1e21_V_per_m2": 13.5, "asymmetry": 0.17, "Vzz_axis": "along c", "isotope": "209Bi", "quadrupole_coupling_size_MHz": 138, "highest_NQR_line_MHz": 22.9}}}, "structure": {"origin_choice": 2, "cell": {"a": 5.469, "b": 7.731, "c": 7.537}, "sites": [["Cs", "2a", 0.25, 0.25, 0.0962], ["Na", "4e", 0.25, 0.0384, 0.61], ["Bi", "2b", 0.25, 0.75, 0.3033]], "relaxed_in": "r²SCAN+rVV10", "starting_structure": "a calculated one from the Alexandria database"}, "ground_state": {"method": "r²SCAN+rVV10", "program": "dft", "energy_above_hull_meV_per_atom": 3, "magnetic_order": "none"}, "notes_on_the_results": {"notes": ["By Löwdin's projections, Bi's p orbital along the axis of Vzz holds 1.45 electrons, and the two across it 1.49 each on average. These counts move charge from anions to cations, so they compare only between sites with like neighbours, and to about 0.03 electron. In our tests an imbalance of under 0.2 electron followed the gradient poorly."]}, "run_times": {"this_property": ["r²SCAN+rVV10 single point with electric field gradients (8 atoms, 128 k-points, 800 eV cutoff): 62 s on 4 vCPUs (Intel Xeon).", "r²SCAN+rVV10 single point (8 atoms, 128 k-points): 23 s on 4 vCPUs (Intel Xeon).", "Together these used 5.7 vCPU-minutes."]}}